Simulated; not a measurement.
{"material": "amorphous Si₃₉Se₆₁", "family": "infrared chalcogenide glasses", "design": {"base": "Se", "second": "Si", "second_percent": 39, "third": null, "third_percent": 0, "fourth": null, "fourth_percent": 0}, "nominal_atomic_percent": {"Se": 61.0, "Si": 39.0}, "method": "One cell of this glass, which learned potentials quenched from the melt and DFT then relaxed. One cell's values scatter about the glass's. The melts were cooled under a load, which was chosen to bring six trial glasses near their measured densities. So fast a quench leaves more disorder than a real glass has, and the composition may really crystallise or unmix. VASP then calculated the cells in r²SCAN+rVV10 at one k-point, without spin. A cell counts as relaxed if no force is over 0.15 eV/Å. A learned potential proposes how the ions follow a strain or a field, and directions in which it slides are pinned. That can leave one cell's modulus a fifth too high. The moduli are Voigt's averages, an upper bound. Neighbours are counted within 0.4 Å of the sum of their covalent radii but not across four-membered rings, and their means are over the atoms. The mean bond length averages each kind of bond's median. The formation energy is from the elements' crystals and molecules, whose runs had their own cutoff and k-meshes, with no correction. The electrons' responses are plain r²SCAN's. The spectrum is of independent electrons on a finer mesh, with the empty bands raised by HSE06's shift. Tauc's line is fitted where α is 100,000 to 400,000 per cm. The index is at 1550 nm, from that spectrum alone. The index leaves out the defects' absorption, below the Tauc gap or under 0.25 eV in r²SCAN. A nearly gapless cell's index can be a fifth from the others'.", "check_against_measurements": {"summary": "Against measurements on chalcogenide films and glasses, this method's mean error, and its root-mean-square error in a change, were: density 3% low and 4% (32 cases, and 1 with no value); Young's modulus 14% low and 20% (32 cases); index 7% high and 11% (18 cases); dielectric constant κ 4% high and 24% (8 cases, and 2 with no value); Tauc gap 22% low and 29% (27 cases). Over amorphous materials of all sorts, they were 1% high and 2% for 50 bond lengths, and 1% high and 13% for 53 coordination numbers. Between like materials the Tauc gap did no better than predicting no change. There were too few cases to judge dielectric constant κ. No formation energy or thermal conductivity was compared.", "properties": {"density": {"bar": "met", "least_change_taken_as_resolved": "10%"}, "Young's modulus": {"bar": "missed, with an error in a change of 20%, against a bar of 13% and 44% for predicting no change", "least_change_taken_as_resolved": "22%"}, "refractive index": {"bar": "missed, with an error in a change of 11%, against a bar of 3.5% and 22% for predicting no change", "least_change_taken_as_resolved": "13%"}, "mean bond length": {"bar": "missed, with an error in a change of 2.7% among films, against a bar of 2% and 22% for predicting no change", "least_change_taken_as_resolved": "4%"}, "mean coordination number": {"bar": "missed, with an error in a change of 13% (15% among films), against a bar of 10% and 69% for predicting no change", "least_change_taken_as_resolved": "17%"}}, "failed": {"Tauc gap, between like materials": "an error in a change of 29%, against a bar of 9% and 24% for predicting no change"}}, "atoms_in_the_cell": {"Se": 61, "Si": 39}, "density_g_per_cm3": 3.062, "youngs_modulus_gpa": 16.216, "mean_coordination": 2.78, "mean_bond_length_angstrom": 2.301, "formation_energy_ev_per_atom": -0.342, "static_dielectric_constant": 6.757, "refractive_index": 2.14, "tauc_gap_ev": 2.569, "bulk_modulus_gpa": 11.466, "shear_modulus_gpa": 6.413, "electronic_dielectric_constant": 4.768, "hse06_gap_between_levels_at_gamma_ev": 1.137, "failures": [], "structure_from_the_learned_potential": {"cubic_cell_side_angstrom": 14.593, "positions_angstrom": {"Se": [[9.506, 12.459, 3.221], [13.468, 6.438, 8.291], [11.24, 4.153, 14.366], [6.164, 8.292, 4.027], [5.28, 0.626, 4.612], [2.563, 3.097, 5.134], [2.794, 1.385, 12.501], [11.956, 8.735, 14.391], [3.395, 9.245, 6.025], [8.806, 2.315, 12.323], [7.929, 13.036, 6.605], [12.099, 10.328, 10.685], [1.115, 7.052, 3.939], [2.297, 5.618, 7.862], [7.988, 5.627, 0.018], [4.897, 5.847, 10.8], [5.137, 13.095, 8.852], [13.156, 0.886, 0.188], [1.941, 2.858, 1.345], [0.636, 10.648, 4.282], [0.388, 12.107, 7.81], [8.412, 11.677, 10.14], [10.233, 11.961, 13.738], [12.078, 0.877, 4.031], [11.95, 6.726, 11.745], [8.788, 8.83, 12.324], [11.476, 13.897, 11.265], [1.801, 7.492, 12.461], [12.8, 12.344, 2.052], [1.791, 1.874, 8.533], [5.809, 4.429, 4.145], [11.077, 4.045, 9.315], [1.531, 13.345, 1.46], [9.677, 2.356, 6.554], [10.022, 7.846, 9.036], [1.767, 9.576, 0.893], [13.211, 3.608, 6.128], [1.018, 4.521, 11.204], [12.607, 0.414, 7.829], [6.756, 9.964, 7.519], [5.832, 14.343, 12.109], [3.471, 8.71, 9.355], [0.458, 14.105, 4.913], [5.848, 6.469, 7.226], [14.186, 12.039, 13.176], [4.864, 9.033, 13.007], [3.739, 6.66, 1.151], [4.614, 0.544, 1.034], [7.101, 12.757, 0.733], [8.972, 9.109, 1.55], [9.496, 4.411, 3.264], [13.979, 1.439, 11.06], [13.245, 4.325, 2.997], [14.289, 6.434, 0.441], [11.822, 12.063, 5.73], [12.165, 7.901, 3.37], [8.124, 0.815, 9.337], [5.136, 2.967, 7.57], [5.099, 3.883, 14.016], [4.335, 11.551, 3.396], [9.758, 0.864, 1.084]], "Si": [[1.505, 12.139, 5.812], [0.845, 2.579, 12.389], [5.651, 8.467, 6.237], [5.739, 11.956, 6.988], [4.806, 2.754, 5.301], [13.157, 4.173, 8.356], [4.116, 9.265, 3.722], [9.381, 13.114, 11.664], [8.283, 14.09, 2.177], [4.147, 6.595, 8.791], [11.589, 6.253, 9.557], [0.193, 3.055, 9.658], [8.066, 1.747, 14.405], [2.531, 8.078, 2.442], [7.401, 1.031, 3.771], [0.179, 12.532, 3.082], [7.043, 3.63, 0.676], [12.1, 11.952, 12.269], [14.064, 13.426, 0.435], [13.302, 4.366, 0.714], [7.438, 3.336, 2.975], [7.424, 13.334, 8.884], [3.802, 7.769, 11.421], [7.959, 0.382, 11.575], [6.391, 0.085, 14.291], [2.918, 3.461, 7.36], [9.931, 5.403, 1.207], [0.103, 2.635, 14.588], [3.831, 11.607, 5.619], [11.864, 1.807, 6.124], [10.808, 7.655, 1.527], [9.896, 9.612, 14.133], [13.865, 6.492, 2.674], [3.073, 8.202, 14.191], [10.711, 8.502, 11.109], [10.643, 13.783, 4.69], [3.594, 2.214, 14.477], [8.886, 0.47, 5.533], [13.471, 13.341, 6.596]]}}, "structure_relaxed_by_dft": {"cubic_cell_side_angstrom": 14.746, "positions_angstrom": {"Se": [[9.56, 12.702, 3.132], [13.532, 6.502, 8.378], [11.467, 4.148, 14.501], [6.251, 8.291, 4.338], [5.283, 0.74, 4.327], [2.732, 3.306, 4.911], [2.929, 1.806, 12.23], [12.26, 8.548, 14.721], [3.36, 8.724, 6.313], [8.776, 2.526, 12.362], [7.919, 13.302, 6.524], [12.224, 10.611, 11.083], [1.035, 7.129, 4.142], [2.47, 5.645, 7.876], [8.172, 5.638, 14.727], [5.05, 5.087, 10.744], [5.231, 13.535, 8.879], [13.383, 0.98, 0.197], [1.986, 2.95, 1.023], [0.621, 11.213, 4.507], [0.312, 12.868, 7.8], [8.648, 12.246, 9.956], [10.736, 11.944, 14.549], [11.885, 1.151, 3.874], [12.17, 6.909, 11.908], [9.094, 9.086, 12.733], [11.365, 14.145, 11.791], [2.305, 6.278, 13.1], [12.943, 12.692, 2.082], [1.501, 1.994, 8.169], [6.307, 4.458, 4.494], [11.016, 4.28, 9.48], [1.563, 13.548, 1.529], [9.403, 2.471, 6.42], [10.192, 8.138, 9.309], [2.285, 9.104, 0.9], [12.719, 4.044, 6.021], [0.653, 4.608, 10.965], [12.435, 0.761, 7.689], [6.568, 10.272, 7.684], [5.886, 0.034, 12.035], [3.617, 8.227, 10.037], [0.246, 0.006, 4.805], [6.239, 6.664, 7.686], [14.344, 12.342, 13.316], [5.296, 7.985, 13.44], [3.967, 6.162, 1.828], [4.567, 0.601, 0.709], [7.075, 12.999, 0.617], [9.294, 9.044, 1.753], [9.672, 4.332, 3.198], [14.128, 1.39, 10.933], [13.684, 4.081, 2.925], [14.56, 6.419, 0.55], [11.923, 12.513, 5.666], [12.304, 7.564, 3.534], [8.036, 1.198, 9.227], [5.026, 2.811, 7.543], [5.206, 4.061, 14.178], [4.245, 11.387, 3.784], [9.821, 0.861, 0.871]], "Si": [[1.596, 12.846, 5.87], [0.798, 2.68, 12.206], [5.625, 8.532, 6.523], [5.561, 12.28, 7.033], [4.931, 2.804, 5.243], [12.97, 4.284, 8.292], [4.112, 9.118, 4.174], [9.134, 13.301, 12.04], [8.337, 14.281, 2.009], [4.368, 6.351, 8.973], [11.688, 6.461, 9.743], [14.657, 3.061, 9.443], [8.12, 1.792, 14.392], [2.74, 7.844, 2.756], [7.436, 1.064, 3.582], [0.12, 12.97, 3.201], [7.159, 3.67, 0.627], [12.096, 12.241, 12.714], [14.282, 13.627, 0.444], [13.551, 4.349, 0.651], [7.576, 3.368, 2.94], [7.529, 13.796, 8.808], [4.101, 6.883, 11.823], [8.098, 0.543, 11.426], [6.428, 0.149, 14.213], [2.89, 3.517, 7.194], [10.102, 5.358, 1.176], [0.139, 2.662, 14.467], [3.609, 11.749, 5.964], [11.617, 2.064, 5.964], [11.031, 7.525, 1.623], [10.329, 9.719, 14.561], [14.109, 6.34, 2.781], [3.485, 7.382, 14.707], [10.912, 8.76, 11.399], [10.637, 14.093, 4.595], [3.665, 2.347, 14.334], [8.783, 0.493, 5.441], [13.535, 13.92, 6.476]]}}, "run_times": ["melt and quench on a learned NEP in LAMMPS, and an anneal on PET-MAD-S 1.6, 6 runs (100 atoms): 1,031 to 1,505 s each on 4 vCPUs (AMD EPYC).", "r²SCAN+rVV10 relaxation in VASP, 6 runs (100 atoms): 399 to 1,970 s each on 16 vCPUs (AMD EPYC, Intel Xeon).", "r²SCAN response to a field in VASP, 4 runs (100 atoms): 1,437 to 5,219 s each on 16 vCPUs (AMD EPYC, Intel Xeon).", "r²SCAN+rVV10 force constants in VASP, 4 runs (100 atoms): 673 to 1,592 s each on 16 vCPUs (AMD EPYC, Intel Xeon).", "r²SCAN+rVV10 elastic constants in VASP, 6 runs (100 atoms): 1,010 to 1,741 s each on 16 vCPUs (AMD EPYC).", "HSE06 levels in VASP, 4 runs (100 atoms): 133 to 273 s each on 16 vCPUs (AMD EPYC).", "r²SCAN optical spectrum in VASP, 4 runs (100 atoms): 371 to 1,166 s each on 16 vCPUs (AMD EPYC)."]}